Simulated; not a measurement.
{"fragment": "Rh(acac)(cod)", "formula": "RhC13H19O2", "covered_by": "B*, 20 in the cell, or 11.2 a nm²", "abbreviations": {"acac": "acetylacetonate, C5H7O2", "cod": "1,5-cyclooctadiene, C8H12"}, "face": "Rh(211)", "about": "Part of a network of reactions for the thermal atomic layer deposition of Rh on itself. The slab was cut from the crystal at rev-vdW-DF2's lattice (a = 3.811 Å), and is 8.4 Å thick, with its lowest 50% of atoms held. It has (111) terraces three atoms wide, between (100) steps. In rev-vdW-DF2's tests of this slab with Cl, CO and an adatom, a finer k-mesh than the energies' moved an energy of adsorption by up to 0.02 eV (1.3%), a wider cell (where the site was the same) by 0.006 eV (0.4%), and more held layers by 0.03 eV (1.7%), where the percentages are of those energies' mean size. The clean slab has no moment in rev-vdW-DF2, but r²SCAN+rVV10 has a magnetic state that is 2 meV an atom lower, which isn't used.", "method": "Plane-wave PAW DFT in our DFT code. rev-vdW-DF2 made the structures and vibrations, from starts that learned potentials proposed, and r²SCAN+rVV10, optB88-vdW and RPBE are single points on those structures. optB88-vdW is close kin to rev-vdW-DF2, so their agreement shows little. RPBE has no dispersion, so it binds large fragments too weakly, to the slab and to each other. A star marks what is adsorbed. Energies are electronic, with no zero-point energy unless they say so. PET-MAD ran with D3 dispersion. The slab is Rh120, with its lowest 60 atoms held, in a cell of 1.78 nm² by 27.5 Å, with a dipole correction. Its k-mesh is 2×2 shifted for structures and 2×2 shifted for energies, which are extrapolated from a Gaussian smearing of 0.2 eV. Each energy had a search for lower electronic states. rev-vdW-DF2's also tested for a magnet, and the other methods have spin only where it found one. In a bond or a structure the slab's atoms are marked (s) and the layer's (l), and z is from the slab's highest atom under the layer alone. Atoms count as bonded within 1.22 times the sum of their covalent radii plus 0.1 Å, and hollows of different stacking aren't told apart. Wavenumbers are with the slab held still, so by the reduced mass the stretch of a bond to one of its atoms is too low, by up to about half where that atom is much the lighter. The layer is held still too, so the stretch of a heavy atom's bond to one of its light atoms can be several times too low. The layer serves as the surface. Its atoms stay near their places in the lowest arrangement found in which all touch the slab, and none of the slab's moves by over about 1.8 Å. Each energy is taken against that layer alone. Whatever the equation names is added to the whole layer. Whether such a layer would form, or last at a process's temperature, isn't tested here.", "the_layer_alone_in_rev-vdW-DF2": {"copies_by_their_bonds": {"B to 5 Rh": 11, "B to 6 Rh": 6, "B to 7 Rh": 2, "B to 3 Rh": 1}, "contacts_of_bonding_length_between_copies": {"B–B": 2}, "copies_under_a_slab_atom": 9, "it_rebuilds_the_face": "It moves atoms of the slab by up to about 1.6 Å."}, "known_errors": ["Against 9 binding energies of H, O and small molecules on Ru, Rh and Ir, derived from measurements, the mean absolute error was 0.33 eV (29% of the mean size) in rev-vdW-DF2, 0.49 (43%) in r²SCAN+rVV10, 0.33 (29%) in optB88-vdW and 0.29 (25%) in RPBE. In rev-vdW-DF2, all of them were too strong. RPBE's error is mostly that of NH₃ and two alkanes, which it binds too weakly or not at all. In rev-vdW-DF2, 7 differences between them of over 0.2 eV (0.61 on average) were 25% off, and 100% had the right sign. So rev-vdW-DF2 missed our pass mark (0.2 eV and 25%, with differences under 50% off and 85% right in sign). Trends between faces are barely tested. No measured case had a halogen, a precursor or a large ligand, or was on Mo or a compound.", "In all 26 whole reactions that were checked against tabulated enthalpies (of metal halides, carbonyls and RuO₄), all four methods put the way from the gaseous precursor to the film too far uphill, by a mean 1.6 to 1.9 eV a molecule (47% to 57% of the mean size). Their spread doesn't show this error, and how it's shared among the steps is unknown.", "That check is of clean faces. Among spectators only two values were checked, water's binding among O on Ru and CO's barrier to burning among O on Rh (with 0.44 of a layer, against the measured 0.5), and the mean absolute error was 0.18 eV (20% of the mean size) in rev-vdW-DF2, 0.33 (37%) in r²SCAN+rVV10, 0.18 (21%) in optB88-vdW and 0.27 (30%) in RPBE. These are too few for a pass.", "A lower arrangement may exist. A fragment that is no step's reactant has seldom had such a start.", "Of 161 random states and tops on covered faces, a search twice as long from another seed found one lower by over 0.1 eV for 29 (18%), by 1.12 eV at most, and only a higher one for 25. It found one for 1 of the 2 that had none.", "In 14 random cases with no spin in the narrower cells, VASP's r²SCAN+rVV10 gave the saddles' heights over their two ends within 0.008 eV of this program's on average (1.0% of their mean size), and 0.04 eV at worst."], "search": "The learned potential PET-MAD relaxed 112 starts, and then 96 changes to the lowest. The starts brought the free molecule down onto the layer, and as that could bond its centre to the surface, 72 more were docked. Another learned potential relaxed the lowest again, with more starts. DFT relaxed 4 of the proposed structures.", "reaction": "Rh(acac)(cod)(g) → Rh(acac)(cod)*", "its_energy_eV": {"covered": {"rev-vdW-DF2": -2.99, "r²SCAN+rVV10": -3.56, "optB88-vdW": -3.11, "RPBE": 0.12, "range": "3.68 eV, 151% of their mean size (0.57 eV without RPBE)", "signs": "differ, but only by RPBE's"}, "clean": {"rev-vdW-DF2": -3.51, "r²SCAN+rVV10": -4.26, "optB88-vdW": -3.45, "RPBE": -0.16}}, "rise_from_the_clean_face_eV": {"rev-vdW-DF2": 0.52, "r²SCAN+rVV10": 0.69, "optB88-vdW": 0.35, "RPBE": 0.28, "range": "0.41 eV, 89% of their mean size (0.34 eV without RPBE)", "signs": "agree"}, "in_rev-vdW-DF2": {"bonded": "Rh to 1 Rh; C to 1 Rh (×3); O to 1 B; O to 1 Rh", "bonded_on_the_clean_face": "Rh to 5 Rh; C to 1 Rh (×4); O to 1 Rh (×2); H to 1 Rh", "bonds_to_the_slab_Å": {"Rh1–Rh(s)": [2.98], "C6–Rh(s)": [2.11], "O7–B(l)": [1.43], "C8–Rh(s)": [2.27], "C10–Rh(s)": [2.22], "O15–Rh(s)": [2.3]}, "own_bonds_Å": {"C2–C6": 1.51, "Rh1–O7": 2.18, "C6–O7": 1.49, "C6–C8": 1.46, "C8–C10": 1.44, "C10–C11": 1.51, "Rh1–O15": 2.07, "C10–O15": 1.35, "Rh1–C16": 2.13, "Rh1–C18": 2.13, "C16–C18": 1.41, "C18–C20": 1.52, "C20–C23": 1.54, "Rh1–C26": 2.11, "C23–C26": 1.51, "Rh1–C28": 2.12, "C26–C28": 1.41, "C28–C30": 1.52, "C16–C33": 1.51, "C30–C33": 1.54}, "bader_charge_e": -0.66, "bader_charges_e": {"Rh1": 0.63, "C2": 0.04, "C6": 0.29, "O7": -1.23, "C8": -0.1, "C10": 0.55, "C11": 0.01, "O15": -1.06, "C16": -0.08, "C18": -0.08, "C20": 0.05, "C23": 0.06, "C26": -0.07, "C28": -0.08, "C30": 0.04, "C33": 0.04}, "work_function_eV": {"the_layer_alone": 5.22, "with_it": 4.14}, "structure_Å": "Rh1 0.00 0.00 2.24; C2 -4.04 1.43 1.60; H3 -4.07 1.16 2.68; H4 -4.99 1.11 1.14; H5 -3.97 2.52 1.51; C6 -2.87 0.75 0.95; O7 -1.64 1.28 1.59; C8 -2.97 -0.70 0.77; H9 -4.02 -1.02 0.76; C10 -2.05 -1.79 0.95; C11 -2.62 -3.14 1.33; H12 -2.58 -3.24 2.43; H13 -3.65 -3.27 0.98; H14 -1.99 -3.97 0.92; O15 -0.75 -1.67 1.28; C16 1.18 1.70 2.75; H17 0.82 2.56 2.15; C18 0.40 1.33 3.86; H19 -0.54 1.87 4.03; C20 1.00 0.62 5.07; H21 2.07 0.88 5.14; H22 0.53 1.00 5.99; C23 0.82 -0.90 4.97; H24 1.56 -1.43 5.60; H25 -0.17 -1.17 5.37; C26 0.89 -1.39 3.55; H27 0.38 -2.35 3.37; C28 1.84 -1.01 2.57; H29 1.97 -1.72 1.74; C30 3.01 -0.07 2.80; H31 3.42 -0.24 3.81; H32 3.82 -0.34 2.09; C33 2.65 1.41 2.59; H34 3.25 2.06 3.25; H35 2.93 1.70 1.56; Rh(s) 0.10 0.57 -0.69; Rh(s) -2.58 1.36 -1.05; B(l) -1.11 1.90 0.41; Rh(s) -2.19 -1.42 -1.24; Rh(s) 0.56 -2.18 -0.54"}, "notes": ["Rh(acac)(cod)* is bound differently on the clean face (Rh to 5 Rh; C to 1 Rh (×4); O to 1 Rh (×2); H to 1 Rh), so the two faces' values are of unlike states."], "doubts": ["Some of these results are doubtful; see the notes after them."], "notes_on_the_results": {"doubts": ["Rh(acac)(cod)* moves an atom of the slab or the layer by 0.93 Å, so it doesn't simply lie on the face as that was cut."]}, "run_times": ["a search for a fragment's layers with the learned potential PET-MAD (162 atoms): 10,032 s on 16 vCPUs (AMD EPYC).", "anneals by molecular dynamics, and relaxations with a learned potential, and not DFT (140 atoms): 76 s on one shared H100.", "relaxations with a learned potential, and not DFT, 2 runs (140 to 175 atoms): 1 to 36 s each on one shared H100.", "rev-vdW-DF2 relaxation of a slab in our DFT code, 9 runs (140 to 175 atoms): 194 to 1,531 s each on 16 vCPUs (AMD EPYC, Intel Xeon).", "rev-vdW-DF2 single point on a slab in our DFT code, with a search for lower electronic states, 5 runs (140 to 175 atoms): 91 to 1,140 s each on 16 vCPUs (AMD EPYC, Intel Xeon).", "a search for a fragment's poses with the learned potential PET-MAD (175 atoms): 4,739 s on 16 vCPUs (Intel Xeon).", "r²SCAN+rVV10 single point on a slab in our DFT code, with a search for lower electronic states, 2 runs (140 to 175 atoms): 419 to 618 s each on 16 vCPUs (AMD EPYC, Intel Xeon).", "optB88-vdW single point on a slab in our DFT code, with a search for lower electronic states, 2 runs (140 to 175 atoms): 132 to 731 s each on 16 vCPUs (AMD EPYC, Intel Xeon).", "RPBE single point on a slab in our DFT code, with a search for lower electronic states, 2 runs (140 to 175 atoms): 81 to 250 s each on 16 vCPUs (AMD EPYC, Intel Xeon).", "rev-vdW-DF2 force constants of an adsorbate by finite differences in our DFT code, 6 runs (175 atoms): 2,160 to 5,160 s each on 16 vCPUs (AMD EPYC, Intel Xeon)."]}